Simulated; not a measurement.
{"formula": "Cu2CoGaO4", "space_group": "P-3m1", "property": "relaxed structure and formation energy", "method": {"name": "r²SCAN+U (U = 2.3 eV on Co)", "program": "dft", "known_error": "On oxides and halides with a U in our tests, it missed measured formation enthalpies by 0.03 eV per atom and volumes by 1% on average. Its competing phases and elements may have used any of our builds. Put on one zero, their energies agreed within 0.13 meV per atom in nine of ten, but about one magnetic run in fifty ended in another state."}, "notes": ["A learned potential took the relaxation's first steps, and DFT finished it. No distortion of lower symmetry was looked for, except any that an order of spins or orbitals brings, so the crystal may be unstable against one.", "The hull is built from a list of measured and predicted phases of these elements, in the same method. Most of those were relaxed by a learned potential and then loosely by DFT, which in a few left the potential's cell as it was.", "The energies of the metals with a U, and of O₂, F₂ and Cl₂, each have a shift that is fitted to measured formation enthalpies.", "A label such as O1 counts that element's sites, in the structure's order.", "The formation energy is relative to fcc Cu, Co's fitted energy, α-Ga and O₂'s fitted energy.", "Our list of phases has no other structure of this formula, so none was compared.", "r²SCAN binds monovalent Cu in oxides too weakly against divalent Cu and the metal, by about 0.1 eV for each Cu atom in our test against measurement. So it makes Cu₂O unstable against CuO and Cu, though the real one is stable.", "r²SCAN+U puts Cu's and Ag's filled d levels too high, so such a compound's gap is typically 0.8 to 1.5 eV too narrow, and can close."], "structure": {"cell": {"a": 2.904, "c": 11.331}, "sites": [["Cu", "2d", "1/3", "2/3", 0.2452], ["Co", "1a", 0, 0, 0], ["Ga", "1b", 0, 0, 0.5], ["O", "2d", "1/3", "2/3", 0.0841], ["O", "2d", "1/3", "2/3", 0.4091]], "relaxed_in": "r²SCAN+U (U = 2.3 eV on Co)", "before_relaxation": {"source": "a calculated one from the Open Quantum Materials Database", "space_group": "P-3m1", "cell": {"a": 2.913, "c": 11.344}, "sites": [["Cu", "2d", "1/3", "2/3", 0.2449], ["Co", "1a", 0, 0, 0], ["Ga", "1b", 0, 0, 0.5], ["O", "2d", "1/3", "2/3", 0.084], ["O", "2d", "1/3", "2/3", 0.4081]]}}, "values": {"formation_energy_eV_per_atom": -1.308, "energy_above_hull_meV_per_atom": 21, "band_gap_eV": 1.46, "gap_is_direct": false, "least_direct_gap_eV": 1.98, "density_g_per_cm3": 6.41, "volume_Å3_per_atom": 10.35, "magnetic_order": "none", "dimensions_of_bonding": 3, "is_polar": false, "nearest_neighbours_Å": {"Cu–O": 1.83, "Co–O": 1.93, "Ga–O": 1.97}, "neighbours": {"Cu": "2 O at 1.83 and 1.86 Å (180° apart) and 6 Cu at 2.90 Å", "Co": "6 O at 1.93 Å [CoO₆ octahedron, angles 82 to 98°]", "Ga": "6 O at 1.97 Å [GaO₆ octahedron, angles 85 to 95°]", "O1": "1 Cu at 1.83 Å and 3 Co at 1.93 Å", "O2": "1 Cu at 1.86 Å and 3 Ga at 1.97 Å"}, "shortest_distances_of_other_pairs_Å": {"Co–Co": 2.9, "Ga–Ga": 2.9, "Cu–Co": 3.25, "Cu–Ga": 3.34}, "lowest_mixture_of_other_formulas": [{"formula": "CoGa2O4", "space_group": "Fd-3m", "share_of_atoms": 0.438, "formation_energy_eV_per_atom": -1.956, "structure_is_from": "the Materials Project"}, {"formula": "CuO", "space_group": "C2/c", "share_of_atoms": 0.25, "formation_energy_eV_per_atom": -0.845, "structure_is_from": "the Materials Project"}, {"formula": "CuCoO2", "space_group": "R-3m", "share_of_atoms": 0.25, "formation_energy_eV_per_atom": -1.051, "structure_is_from": "the Materials Project"}, {"formula": "Cu", "share_of_atoms": 0.062}], "energy_above_that_mixture_meV_per_atom": 21}, "notes_on_the_results": {"notes": ["Through its 6 O, Co shares edges with 6 Co. Through its 6 O, Ga shares edges with 6 Ga. That count leaves out Cu.", "This is the lowest state found from four collinear starts. With the two compared states relaxed and with the full k-points, this state lies 532 meV per Co below parallel spins.", "Occupations of the d shells' natural orbitals, out of 1 for each spin, with U = 2.3 eV on Co: Co, 0.99 × 3, 0.33 × 2 in both spins.", "A run that starts from free atoms' orbitals, with high parallel spins, ends instead in another insulating state with moments of 3.0 μB. That lies 107 meV per atom above the lowest state that a search of the orbitals finds, with both on a starting guess that a learned potential had relaxed and DFT hadn't.", "The band gap is indirect, from L to a point near k = (0.33, 0, 0.44). The least direct gap lies at a point near k = (0.43, 0, 0.33). Here k is in the reciprocal axes of the conventional cell."]}, "run_times": {"relaxation_and_ground_state": ["The learned potential PET-OMat, first guess at the structure, which DFT may not use (8 atoms): 12 s on 4 vCPUs (AMD EPYC).", "r²SCAN+U single point, 10 runs: from 7 s (8 atoms, 98 k-points, light settings) to 28 s (8 atoms, 588 k-points, spin-polarised) on 4 vCPUs (Intel Xeon), summing to 2.6 min.", "r²SCAN+U single point (16 atoms, 150 k-points, spin-polarised, light settings): 14 s on 16 vCPUs (Intel Xeon).", "r²SCAN+U search for the lowest filling of the orbitals, 2 runs (8 atoms, 36 k-points, spin-polarised, light settings): 80 s to 3.9 min each on 4 vCPUs (Intel Xeon).", "r²SCAN+U relaxation (8 atoms, 128 k-points, 6 steps): 12 s on 4 vCPUs (Intel Xeon).", "r²SCAN+U relaxation (8 atoms, 225 k-points, spin-polarised, 6 steps): 10 s on 16 vCPUs (Intel Xeon).", "r²SCAN+U single point with band energies, 3 runs (8 atoms, 676 k-points): from 19 s (bands at 74 k-points) to 20 s (bands at 97 k-points) on 4 vCPUs (Intel Xeon), summing to 58 s.", "Together these used 43 vCPU-minutes."]}}